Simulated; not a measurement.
{"title": "On ZnF₂(110), one Zn atom takes 2 NMe₃", "sort": "ligand addition", "process": "A model of a step in thermal atomic layer etching. Materials and reagents are varied systematically, so this pair needn't be a known or workable etch.", "surface": "ZnF₂(110). The reacting atom is one of the top Zn atoms, chosen for its low coordination. It starts with 5 F as neighbours, of which no F is terminal.", "notation": "Each energy is that of its equation's right side less the left, so it's negative where energy is released. What isn't in square brackets is a gas. NMe₃ is trimethylamine.", "series": [{"series": "On fluorides and fluorinated surfaces, a metal atom takes 2 NMe₃", "what_changes": "the surface", "here": "ZnF₂(110)"}, {"series": "On ZnF₂(110), one Zn atom takes 2 of a neutral base", "what_changes": "the ligand", "here": "NMe₃"}, {"series": "On ZnF₂(110), one Zn atom takes one NMe₃ after another", "what_changes": "their number", "here": 2}], "method": {"slab": "The slab was cut from the crystal, at r²SCAN+rVV10's lattice, as a stoichiometric and nonpolar one whose ending the learned potential PET-MAD chose. Both its sides were relaxed in r²SCAN+rVV10 before its lowest atoms were held. For this record DFT relaxed all but the 40 held atoms of the slab's 144 (Zn₄₈F₉₆), in a periodic cell of 13.24 by 14.13 Å at 62° (1.65 nm²) that is 30 Å high.", "dft": "Plane-wave PAW DFT in our DFT code, with a cutoff of 570 eV (around which the plane waves fade out), the Γ point alone, Gaussian smearing of 0.02 eV and a dipole correction. Each gas is one molecule in a box, at the same cutoff. Structures were converged on r²SCAN+rVV10's own forces, to 0.03 eV/Å unless a doubt says otherwise, by our optimiser, in which a learned potential only chooses the next point. Each energy is then a single point with a search for lower electronic states, magnetic ones included. The values in HSE06-D3(BJ), rev-vdW-DF2, RPBE and ωB97M-V are such single points on r²SCAN+rVV10's structures, and not those methods' own minima or saddles. RPBE has no dispersion term, so can put a state that dispersion binds, as it does a large adsorbed molecule, far too high.", "search": "Each changed surface was searched with the potential PET-MAD-S 1.6, learned from r²SCAN without spin, with D3(BJ) added, in 144 to 624 relaxations from random starts, short hot dynamics, ligands placed anew and hops of anions. Only forms in which every ligand is whole and bonded to the reacting atom, and no other metal atom has moved by over 1.6 Å, were counted. Those counts include a deeper search, from new starts and with more moves of anions, for the surface with 2 NMe₃ on its Zn atom and the surface without its Zn atom and 2 F. The vacancy was also searched without the limit on moves. Molecules' shapes and spins were searched with the learned potential OrbMol-v2. DFT relaxed the lowest one or few of each, and its own lowest is given. A lower form may exist.", "crystal": "The bulk crystal is ZnF₂ in the space group P4_2/mnm, relaxed in r²SCAN+rVV10, with a 5×5×7 mesh of k-points."}, "known_errors": ["This sort of step hasn't been checked against measurements on surfaces.", "A search with twice the effort and another seed led DFT to a form of one of the changed surfaces over 0.1 eV lower in 11 of 46 repeated cases (by up to 1.33 eV). Those repeats were made without any deeper search. On halides, slabs with 1.5 to 2.1 times the atoms changed 12 cases' energies by 0.076 eV on average (2.1% of their mean size), and by at most 0.22. VASP, on the same structures and where it found the same total moments, changed 26 cases' energies by 0.035 eV on average (1.3% of their mean size), and by at most 0.18. A finer k-mesh changed 24 cases' energies by 0.007 eV on average (0.2% of their mean size), and by at most 0.08.", "With two or more ligands on the atom, one search alone can miss a far lower form. ", "Molecules and crystals passed our check of the changes between like cases, against measured or tabulated enthalpies, which include the vibrations that these energies lack. r²SCAN+rVV10's mean errors, with their shares of the enthalpies' mean size, were 0.17 eV (5%) for 19 sublimations of halides, 0.10 eV (9%) for 13 gaseous dimers and adducts, 0.31 eV (33%) for 9 gas reactions that each exchange two to four F for Cl (half of it from InF₃ alone) and 0.33 eV (35%) for 4 reactions that form gaseous acetylacetonates. In the first two groups its values mostly lie above the enthalpies. On r²SCAN+rVV10's structures the four shares were 4, 8, 50 and 52% in HSE06-D3(BJ); 11, 10, 39 and 46% in rev-vdW-DF2; 43, 42, 41 and 53% in RPBE; 4, 5, 35 and 24% in ωB97M-V.", "Energies are electronic ones, extrapolated to no smearing, with no zero-point, thermal or entropy terms and no spin–orbit coupling. They hold for this slab and coverage, and the slab's size wasn't varied for this case.", "These are differences between minima. No barrier was calculated, nor any decomposition of the ligands, and each gas is the one written molecule, though some would condense or form larger ones."], "values": [{"quantity": "energy to take up the last ligand", "definition": "[the surface with 1 NMe₃ on its Zn atom] + NMe₃ → [the surface with 2 NMe₃ on its Zn atom]", "eV": {"r²SCAN+rVV10": 0.34, "HSE06-D3(BJ)": 0.29, "rev-vdW-DF2": 0.19, "RPBE": 0.45, "ωB97M-V": 0.29}, "agreement": "The 4 methods with dispersion agree on the sign, and span 0.15 eV, or 44% of r²SCAN+rVV10's value. RPBE, without dispersion, has the same sign as r²SCAN+rVV10."}, {"quantity": "energy for the atom to leave with its ligands", "definition": "[the surface with 2 NMe₃ on its Zn atom] → [the surface without its Zn atom and 2 F] + ZnF₂(NMe₃)₂", "eV": {"r²SCAN+rVV10": 3.22, "HSE06-D3(BJ)": 2.84, "rev-vdW-DF2": 2.56, "RPBE": 0.74, "ωB97M-V": 3.15}, "agreement": "The 4 methods with dispersion agree on the sign, and span 0.66 eV, or 20% of r²SCAN+rVV10's value. RPBE, without dispersion, has the same sign as r²SCAN+rVV10."}, {"quantity": "energy for the atom to leave as its plain halide", "definition": "[the starting surface] → [the surface without its Zn atom and 2 F] + ZnF₂", "eV": {"r²SCAN+rVV10": 4.03, "HSE06-D3(BJ)": 3.59, "rev-vdW-DF2": 3.09, "RPBE": 1.83, "ωB97M-V": 3.85}, "agreement": "The 4 methods with dispersion agree on the sign, and span 0.94 eV, or 23% of r²SCAN+rVV10's value. RPBE, without dispersion, has the same sign as r²SCAN+rVV10."}, {"quantity": "energy of the whole removal from this site", "definition": "[the starting surface] + 2 NMe₃ → [the surface without its Zn atom and 2 F] + ZnF₂(NMe₃)₂", "eV": {"r²SCAN+rVV10": 1.81, "HSE06-D3(BJ)": 1.6, "rev-vdW-DF2": 1.25, "RPBE": 0.78, "ωB97M-V": 1.73}, "agreement": "The 4 methods with dispersion agree on the sign, and span 0.56 eV, or 31% of r²SCAN+rVV10's value. RPBE, without dispersion, has the same sign as r²SCAN+rVV10."}, {"quantity": "energy of the vacancy's healing", "definition": "[the surface without its Zn atom and 2 F] → [the surface without its Zn atom and 2 F, with its other metal atoms free to change sites]", "eV": {"HSE06-D3(BJ)": -0.65, "rev-vdW-DF2": -0.64, "RPBE": -0.57, "ωB97M-V": -0.68}}, {"quantity": "energy of the whole removal from the bulk crystal", "definition": "[one Zn atom's share of the bulk crystal] + 2 NMe₃ → ZnF₂(NMe₃)₂", "eV": {"r²SCAN+rVV10": 0.63, "HSE06-D3(BJ)": 0.59, "rev-vdW-DF2": 0.32, "RPBE": 0.23, "ωB97M-V": 0.6}, "agreement": "The 4 methods with dispersion agree on the sign, and span 0.31 eV, or 49% of r²SCAN+rVV10's value. RPBE, without dispersion, has the same sign as r²SCAN+rVV10."}], "notes": ["In the search for the surface with 2 NMe₃ on its Zn atom, the learned potential met a form 1.94 eV below its own lowest, in which a ligand was no longer bonded to the reacting atom, and which DFT didn't calculate. That form was passed over, so the state may be metastable.", "With 2 NMe₃, the Zn atom has moved 3.6 Å from its site, and is already partly removed.", "In r²SCAN+rVV10 the last NMe₃'s uptake costs energy. Only forms that hold it on this Zn atom were counted, so that state may be a forced one, whose energy includes the cost of opening the site, or a lower form was missed. The bonds that tie the atom to the surface fall from 5 to 3.", "The energies of leaving and removal are to the vacancy at the atom's own site. Adding the energy of healing gives them once its neighbours have moved."], "states": {"about": "All of these are r²SCAN+rVV10's, unless a key names another method. An atom's number is its place in the cell, and a bonded neighbour is any atom within about 1.3 times the sum of the covalent radii. A slab's gap and edges are those of the whole thin slab at its k-points, surface states and underside included, so they aren't the material's own. Where a molecule has no bound empty level, its LUMO is a state of its box. The dipole is the whole cell's, and is positive where its positive end is on top. Numbers differ from state to state. Positions are those of the reacting atom, its ligands and their bonded neighbours, or of the atoms around a vacancy, with the vacuum along +z.", "each": [{"state": "the starting surface", "formula": "Zn₄₈F₉₆", "bonded_neighbours_Å": {"Zn43": "F87 1.96, F100 2.00, F120 2.00, F97 2.00, F123 2.00"}, "bonds_that_tie_it_to_the_surface_Å": {"Zn43": [1.96, 2.0, 2.0, 2.0, 2.0]}, "bader_charges_e": {"Zn43": 1.52}, "gap_eV": {"r²SCAN+rVV10": 3.79, "HSE06-D3(BJ)": 5.55}, "band_edges_from_the_vacuum_eV": {"r²SCAN+rVV10": {"highest_filled": -8.34, "lowest_empty": -4.55}, "HSE06-D3(BJ)": {"highest_filled": -9.63, "lowest_empty": -4.08}}, "dipole_e_Å": -0.05, "positions_Å": "Zn43 9.98 6.24 13.81; F87 9.83 6.24 11.85; F97 11.22 4.68 13.87; F100 11.22 7.80 13.88; F120 8.77 4.68 14.12; F123 8.77 7.80 14.12"}, {"state": "the surface with 1 NMe₃ on its Zn atom", "formula": "Zn₄₈C₃H₉NF₉₆", "other_starts_relaxed_by_dft_lie_higher_by_eV": [0.06], "bonded_neighbours_Å": {"Zn43": "F97 2.06, F100 2.06, F120 2.08, F123 2.08, F87 2.15, N145 2.10"}, "bonds_that_tie_it_to_the_surface_Å": {"Zn43": [2.06, 2.06, 2.08, 2.08, 2.15]}, "ligands'_bonds_to_metal_atoms_Å": ["NMe₃: N145–Zn43 2.10"], "rise_from_its_starting_place_Å": 0.35, "bader_charges_e": {"Zn43": 1.46, "N145": -1.06, "sum over the ligands": 0.19}, "gap_eV": {"r²SCAN+rVV10": 3.57, "HSE06-D3(BJ)": 4.84}, "dipole_e_Å": 0.63}, {"state": "the surface with 2 NMe₃ on its Zn atom", "formula": "Zn₄₈C₆H₁₈N₂F₉₆", "other_starts_relaxed_by_dft_lie_higher_by_eV": [0.0, 0.15, 0.18], "bonded_neighbours_Å": {"Zn43": "F122 1.95, F130 2.13, F131 2.18, N158 2.09, N145 2.13"}, "bonds_that_tie_it_to_the_surface_Å": {"Zn43": [1.95, 2.13, 2.18]}, "ligands'_bonds_to_metal_atoms_Å": ["NMe₃: N145–Zn43 2.13", "NMe₃: N158–Zn43 2.09"], "rise_from_its_starting_place_Å": 2.45, "bader_charges_e": {"Zn43": 1.37, "N145": -1.05, "N158": -1.07, "sum over the ligands": 0.32}, "gap_eV": {"r²SCAN+rVV10": 3.42, "HSE06-D3(BJ)": 4.68}, "band_edges_from_the_vacuum_eV": {"r²SCAN+rVV10": {"highest_filled": -6.24, "lowest_empty": -2.82}, "HSE06-D3(BJ)": {"highest_filled": -7.02, "lowest_empty": -2.34}}, "dipole_e_Å": 1.6, "positions_Å": "Zn43 11.99 7.95 16.26; F122 10.58 9.27 16.01; F130 13.15 6.50 15.20; F131 13.24 9.26 15.03; N145 13.31 8.69 17.76; C146 13.22 10.17 17.78; C147 14.69 8.29 17.40; C148 13.03 8.20 19.11; H149 13.52 10.58 16.82; H150 13.85 10.57 18.57; H151 12.18 10.46 17.96; H152 15.40 8.69 18.13; H153 14.92 8.66 16.40; H154 14.76 7.20 17.39; H155 13.78 8.58 19.82; H156 13.05 7.11 19.13; H157 12.05 8.56 19.43; N158 10.74 6.48 17.04; C159 10.00 6.96 18.23; C160 11.42 5.21 17.35; C161 9.73 6.23 15.98; H162 10.66 6.98 19.10; H163 9.17 6.28 18.44; H164 9.61 7.96 18.03; H165 10.69 4.50 17.75; H166 11.86 4.80 16.45; H167 12.20 5.37 18.09; H168 9.13 7.12 15.84; H169 10.23 5.97 15.05; H170 9.08 5.41 16.28"}, {"state": "NMe₃", "formula": "C₃H₉N", "bader_charges_e": {"N1": -1.03}}, {"state": "the surface without its Zn atom and 2 F", "formula": "Zn₄₇F₉₄", "other_starts_relaxed_by_dft_lie_higher_by_eV": [0.1, 0.11], "bonded_neighbours_Å": {"F86": "Zn15 1.92, Zn17 1.93", "F96": "Zn42 1.90, Zn22 1.92", "F99": "Zn24 1.90, Zn43 1.91", "F119": "Zn42 1.91, Zn36 1.92", "Zn43": "F128 1.88, F99 1.91, F90 1.99, F124 2.08, F102 2.10", "Zn36": "F131 1.91, F119 1.92, F121 1.96, F118 2.06, F120 2.14", "Zn38": "F128 1.93, F132 1.93, F131 1.95, F123 2.15, F122 2.17, F121 2.22", "Zn22": "F127 1.92, F96 1.92, F97 1.97, F94 2.00, F95 2.18"}, "gap_eV": {"r²SCAN+rVV10": 3.79, "HSE06-D3(BJ)": 5.56}, "dipole_e_Å": 0.13, "positions_Å": "Zn22 13.20 4.50 13.74; Zn36 6.74 4.86 13.82; Zn38 6.72 7.88 14.09; Zn43 10.00 9.27 13.84; F86 9.79 6.23 11.87; F96 11.29 4.52 13.95; F99 11.41 7.98 13.91; F119 8.34 4.06 14.52"}, {"state": "ZnF₂(NMe₃)₂", "formula": "ZnC₆H₁₈N₂F₂", "other_starts_relaxed_by_dft_lie_higher_by_eV": [0.0], "bonded_neighbours_Å": {"Zn1": "F2 1.83, F3 1.83, N17 2.10, N4 2.10"}, "bader_charges_e": {"Zn1": 1.33, "F2": -0.79, "F3": -0.79, "N4": -1.07, "N17": -1.07}, "homo_lumo_gap_eV": {"r²SCAN+rVV10": 5.44, "HSE06-D3(BJ)": 6.22}, "positions_Å": "Zn1 8.86 9.14 8.92; F2 7.88 8.34 7.59; F3 9.09 10.80 9.66; N4 10.80 8.79 8.20; C5 10.84 9.70 7.05; C6 10.97 7.40 7.75; C7 11.83 9.17 9.18; H8 11.81 9.64 6.54; H9 10.05 9.43 6.36; H10 10.68 10.72 7.40; H11 11.93 7.28 7.22; H12 10.97 6.74 8.61; H13 10.14 7.14 7.09; H14 12.83 9.15 8.73; H15 11.81 8.47 10.02; H16 11.60 10.17 9.55; N17 8.11 8.10 10.59; C18 8.01 6.66 10.34; C19 6.77 8.68 10.71; C20 8.89 8.38 11.80; H21 7.51 6.50 9.39; H22 7.46 6.16 11.15; H23 9.01 6.23 10.28; H24 6.22 8.24 11.56; H25 6.86 9.76 10.85; H26 6.22 8.49 9.79; H27 9.87 7.93 11.72; H28 9.01 9.46 11.90; H29 8.39 7.98 12.70"}, {"state": "ZnF₂", "formula": "ZnF₂", "bonded_neighbours_Å": {"Zn1": "F3 1.71, F2 1.71"}, "bader_charges_e": {"Zn1": 1.36, "F3": -0.68}}, {"state": "the surface without its Zn atom and 2 F, with its other metal atoms free to change sites", "formula": "Zn₄₇F₉₄", "other_starts_relaxed_by_dft_lie_higher_by_eV": [0.11], "bonded_neighbours_Å": {"Zn38": "F122 1.93, F86 1.97, F96 2.01, F120 2.03, F131 2.03", "F86": "Zn38 1.97, Zn15 2.03, Zn17 2.03", "F96": "Zn42 1.98, Zn38 2.01, Zn22 2.12", "F120": "Zn24 2.03, Zn43 2.03, Zn38 2.03", "Zn43": "F122 1.93, F90 1.97, F101 2.01, F120 2.03, F123 2.03", "Zn42": "F82 1.96, F96 1.98, F115 2.00, F93 2.01, F131 2.02", "Zn24": "F128 1.94, F127 1.94, F120 2.03, F98 2.03, F99 2.14, F97 2.14", "Zn36": "F119 1.88, F130 1.91, F117 2.01, F118 2.07, F131 2.07"}, "gap_eV": {"r²SCAN+rVV10": 3.79, "HSE06-D3(BJ)": 5.55}, "dipole_e_Å": 0.3}]}, "run_times": ["r²SCAN+rVV10 relaxation in our DFT code, with the learned potential PET-MAD choosing the steps, 12 runs (141 to 170 atoms): 34 to 164 s each on 16 vCPUs (AMD EPYC, AMD EPYC 9755, Intel Xeon).", "r²SCAN+rVV10 single point in our DFT code, with a search for lower electronic states, 12 runs (141 to 170 atoms): 64 to 225 s each on 16 vCPUs (AMD EPYC, AMD EPYC 9755, Intel Xeon).", "search for low forms with the learned potential PET-MAD and D3(BJ), 6 runs (141 to 170 atoms): 1,896 to 4,785 s each on 16 vCPUs (AMD EPYC, Intel Xeon).", "search for low forms with the learned potential PET-MAD and D3(BJ), 2 runs (141 to 144 atoms): 1,988 to 2,667 s each on 32 vCPUs (AMD EPYC, Intel Xeon).", "rev-vdW-DF2 single point in our DFT code, with a search for lower electronic states, 5 runs (141 to 170 atoms): 45 to 131 s each on 16 vCPUs (AMD EPYC, Intel Xeon 6975P-C).", "RPBE single point in our DFT code, with a search for lower electronic states, 5 runs (141 to 170 atoms): 33 to 142 s each on 16 vCPUs (AMD EPYC, Intel Xeon 6975P-C, Intel Xeon Platinum 8488C).", "HSE06-D3(BJ) single point in our DFT code, with a search for lower electronic states, 2 runs (141 to 144 atoms): 16 to 18 s each on one H200.", "ωB97M-V single point in our DFT code, with a search for lower electronic states, 2 runs (141 to 144 atoms): 42 to 44 s each on one H200.", "HSE06-D3(BJ) single point in our DFT code, with a search for lower electronic states, 3 runs (141 to 170 atoms): 18 to 25 s each on one H100.", "ωB97M-V single point in our DFT code, with a search for lower electronic states, 3 runs (141 to 170 atoms): 42 to 57 s each on one H100.", "search for a molecule's low forms with the learned potential OrbMol-v2, 3 runs (3 to 29 atoms): 10 to 87 s each on 8 vCPUs (AMD EPYC, Intel Xeon).", "r²SCAN+rVV10 relaxation of a molecule in our DFT code, with the learned potential OrbMol-v2 choosing the steps, 4 runs (3 to 29 atoms): 16 to 78 s each on 16 vCPUs (AMD EPYC).", "r²SCAN+rVV10 single point of a molecule in our DFT code, with a search for lower electronic states, 2 runs (3 to 13 atoms): 30 to 40 s each on 8 vCPUs (AMD EPYC).", "rev-vdW-DF2 single point of a molecule in our DFT code, with a search for lower electronic states, 2 runs (3 to 13 atoms): 16 to 22 s each on 8 vCPUs (AMD EPYC).", "RPBE single point of a molecule in our DFT code, with a search for lower electronic states, 2 runs (3 to 13 atoms): 10 to 11 s each on 8 vCPUs (AMD EPYC).", "HSE06-D3(BJ) single point of a molecule in our DFT code, with a search for lower electronic states, 2 runs (3 to 13 atoms): 22 to 30 s each on 8 vCPUs (AMD EPYC).", "ωB97M-V single point of a molecule in our DFT code, with a search for lower electronic states, 2 runs (3 to 13 atoms): 60 to 89 s each on 8 vCPUs (AMD EPYC).", "r²SCAN+rVV10 single point of a molecule in our DFT code, with a search for lower electronic states, 2 runs (29 atoms): 120 s each on 16 vCPUs (Intel Xeon).", "rev-vdW-DF2 single point of a molecule in our DFT code, with a search for lower electronic states (29 atoms): 42 s on 16 vCPUs (AMD EPYC).", "RPBE single point of a molecule in our DFT code, with a search for lower electronic states (29 atoms): 39 s on 16 vCPUs (AMD EPYC).", "HSE06-D3(BJ) single point of a molecule in our DFT code, with a search for lower electronic states (29 atoms): 52 s on 16 vCPUs (AMD EPYC).", "ωB97M-V single point of a molecule in our DFT code, with a search for lower electronic states (29 atoms): 201 s on 16 vCPUs (Intel Xeon).", "r²SCAN+rVV10 single point of the bulk crystal in our DFT code, with a search for lower electronic states (6 atoms): 3 s on 16 vCPUs (AMD EPYC).", "rev-vdW-DF2 single point of the bulk crystal in our DFT code, with a search for lower electronic states (6 atoms): 4 s on 16 vCPUs (AMD EPYC).", "RPBE single point of the bulk crystal in our DFT code, with a search for lower electronic states (6 atoms): 3 s on 16 vCPUs (AMD EPYC).", "HSE06-D3(BJ) single point of the bulk crystal in our DFT code, with a search for lower electronic states (6 atoms): 47 s on 16 vCPUs (AMD EPYC).", "ωB97M-V single point of the bulk crystal in our DFT code, with a search for lower electronic states (6 atoms): 15 s on one H200."]}